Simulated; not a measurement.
{"material": "HfOsSi", "space_group": "Ima2 (46)", "method": "Plane-wave PAW DFT in our DFT code, on a perfect, fully ordered crystal, which may really be disordered, or stable only at another pressure or temperature. The main method, r²SCAN, relaxed it at 0 K within its space group, and searched its primitive cell for a lower electronic or magnetic state. Its Fermi surface is in r²SCAN, PBEsol, LAK (the meta-GGA of Lebeda, Aschebrock and Kümmel), HSE06 and r²SCAN with spin–orbit coupling, all from that structure and any moments, with no further search. Spin–orbit coupling is left out unless it's named. The interpolated bands were cut into sheets at a row of energies, for a thermal mean at 295 K, and Chambers's formula was summed over the electrons' semiclassical orbits on them, without magnetic breakdown. Except in any section on phonons, the scattering isn't calculated. Every state is assumed to have either the same mean free path λ or the same relaxation time, whose size then cancels from the weak-field Hall coefficient. In r²SCAN with spin–orbit coupling the sheets are the program's coarser ones, since the run with the usual ones failed. The Hall tensors for assumed scattering in r²SCAN with spin–orbit coupling, at 295 K, and any bands' parts of them, come instead from further runs, in which our own code summed the weak-field limit of Chambers's formula over the sheets' triangles, with no orbits. Those sheets were cut at the usual accuracy, though in r²SCAN with spin–orbit coupling without the program's optional refinement.", "definitions": "The Hall tensor R is that of E = (R B) × J, and is negative for electrons. Its mean is a third of its trace. The Hall density is 1/|eR|, from that mean, and counts the carriers only for a single round pocket. ρλ is the resistivity times an equal path, and its mean is that of the mean conductivity. The Hall mobility is the size of the mean R over the mean resistivity, so in an anisotropic metal it mixes directions. It's left out where the anisotropy is extreme, or puts it above the mobility for every choice of axes. The ballistic conductance is per area of the named plane. x lies along a, y in the plane of a and b, and z at right angles to both.", "tests": "Our tests, as shares of a Hall tensor's largest component (or of 0.5e-10 m³/C, if that is more), for assumed scattering: in the main method, finer meshes and sheets moved about 4,000 metals' tensors at 0 K by a median 0.3%, about one in 100 by over 10%, and the worst by 56%. Our own sum over the triangles stands in for the orbits where the usual sheets failed, where ρλ differs over tenfold between directions, or where the tensors at 0 and 295 K lie very far apart. In PBEsol, VASP with BoltzTraP2 repeated 131 cells of up to 8 atoms within a median 2.5% for equal paths and 5% for equal times, though a tenth were over about 20% off, and the worst 73%. The finer settings moved the mean transverse magnetoresistance at 100 T nm by a median 0.3% of itself and up to 20%, where it's over 0.001%. HSE06's k-mesh is twice as coarse as the others', and neither it nor the phonons' meshes were tested.", "lab_check": "Our Hall coefficients missed their lab check, which was fixed beforehand for equal paths. In 15 nonmagnetic compounds at room temperature, two of them silicides and none an aluminide, the main method's differed from the measured ones by a median 59%, with one sign wrong, and 5 of 14 elements' signs were wrong too. For equal times the compounds' differed by 57%, with no sign wrong. With the phonons' own scattering they differed by 39%, with no sign wrong, in the 14 that gave a value. Most of the measurements are of films or were read off figures, and three doubtful ones were left out. Other studies of three of our worst misses, which we looked for only afterwards, differ from those used by up to tenfold and lie nearer to ours, so these figures may overstate our errors up to twofold.", "doubts": ["Some of these results are doubtful; see the notes after them."], "with_the_phonons'_scattering": "Its phonons weren't calculated, so its stability is unchecked too.", "Hall_coefficient_at_295_K_for_assumed_scattering_1e-10_m3_C": {"r²SCAN": {"equal_mean_free_paths": {"field along a": 13.0, "field along b": 6.07, "field along c": -3.06, "mean": 5.33}, "equal_relaxation_times": {"field along a": 6.06, "field along b": 6.2, "field along c": -1.56, "mean": 3.57}}, "PBEsol": {"equal_mean_free_paths": {"field along a": 13.4, "field along b": 5.71, "field along c": -1.8, "mean": 5.76}, "equal_relaxation_times": {"field along a": 6.23, "field along b": 5.25, "field along c": -1.89, "mean": 3.2}}, "LAK": {"equal_mean_free_paths": {"field along a": 12.5, "field along b": 6.52, "field along c": -3.4, "mean": 5.22}, "equal_relaxation_times": {"field along a": 5.32, "field along b": 7.03, "field along c": -1.22, "mean": 3.71}}, "HSE06": {"equal_mean_free_paths": {"field along a": 12.2, "field along b": 8.07, "field along c": -4.99, "mean": 5.1}, "equal_relaxation_times": {"field along a": 1.71, "field along b": 10.7, "field along c": -1.53, "mean": 3.62}}, "r²SCAN with spin–orbit coupling": {"equal_mean_free_paths": {"field along a": 9.78, "field along b": 4.56, "field along c": -6.21, "mean": 2.71}, "equal_relaxation_times": {"field along a": 5.59, "field along b": 3.63, "field along c": -5.64, "mean": 1.19}}}, "its_mean_for_equal_paths": {"sign": "All 5 methods with a value have it positive, though they share that assumption.", "range_across_methods_1e-10_m3_C": 3.05, "as_percent_of_their_mean_size": 63.0}, "from_that_mean": {"r²SCAN": {"sign": "as of holes", "Hall_density_1e22_per_cm3": 1.17, "Hall_density_per_atom": 0.182, "Hall_mobility_for_each_nm_of_path_cm2_V_s": 1.59}, "PBEsol": {"sign": "as of holes", "Hall_density_1e22_per_cm3": 1.08, "Hall_density_per_atom": 0.169, "Hall_mobility_for_each_nm_of_path_cm2_V_s": 1.78}, "LAK": {"sign": "as of holes", "Hall_density_1e22_per_cm3": 1.2, "Hall_density_per_atom": 0.186, "Hall_mobility_for_each_nm_of_path_cm2_V_s": 1.52}, "HSE06": {"sign": "as of holes", "Hall_density_1e22_per_cm3": 1.22, "Hall_density_per_atom": 0.19, "Hall_mobility_for_each_nm_of_path_cm2_V_s": 1.39}, "r²SCAN with spin–orbit coupling": {"sign": "as of holes", "Hall_density_1e22_per_cm3": 2.3, "Hall_density_per_atom": 0.358, "Hall_mobility_for_each_nm_of_path_cm2_V_s": 0.796}}, "by_band_in_r²SCAN_for_equal_paths": {"about": "The bands near the Fermi level, upwards in energy, but for those with next to no part. Two that a screw axis sticks together on a face of the zone count as one.", "bands": [{"percent_of_the_conductivity": 6.2, "part_of_the_mean_Hall_coefficient_1e-10_m3_C": 4.06}, {"percent_of_the_conductivity": 45.6, "part_of_the_mean_Hall_coefficient_1e-10_m3_C": 5.91}, {"percent_of_the_conductivity": 45.4, "part_of_the_mean_Hall_coefficient_1e-10_m3_C": -0.902}, {"percent_of_the_conductivity": 2.6, "part_of_the_mean_Hall_coefficient_1e-10_m3_C": -3.26}, {"percent_of_the_conductivity": 0.3, "part_of_the_mean_Hall_coefficient_1e-10_m3_C": -0.482}]}, "magnetoresistance": {"about": "The rise of the resistivity in a field, in % and to no finer than 0.001, for equal paths. It depends only on the field times the path. A mean is over fields and currents along x, y and z. These values have no lab check.", "transverse_mean": {"r²SCAN": {"100 T nm": 1.8, "1000 T nm": 40.0}, "PBEsol": {"100 T nm": 1.8, "1000 T nm": 42.0}, "LAK": {"100 T nm": 1.8, "1000 T nm": 39.0}, "HSE06": {"100 T nm": 1.8, "1000 T nm": 39.0}, "r²SCAN with spin–orbit coupling": {"100 T nm": 1.8, "1000 T nm": 40.0}}, "longitudinal_mean": {"r²SCAN": {"100 T nm": 0.44, "1000 T nm": 9.4}, "PBEsol": {"100 T nm": 0.45, "1000 T nm": 9.9}, "LAK": {"100 T nm": 0.42, "1000 T nm": 9.3}, "HSE06": {"100 T nm": 0.46, "1000 T nm": 10.0}, "r²SCAN with spin–orbit coupling": {"100 T nm": 0.56, "1000 T nm": 12.0}}, "in_r²SCAN_at_100_T_nm": {"field along x": {"current along x": 0.12, "current along y": 0.97, "current along z": 0.78}, "field along y": {"current along x": 2.0, "current along y": 0.77, "current along z": 1.5}, "field along z": {"current along x": 2.0, "current along y": 3.4, "current along z": 0.42}}}, "Fermi_surface": {"r²SCAN": {"rho_lambda_1e-16_ohm_m2": {"along a": 17.5, "along b": 70.7, "along c": 53.5, "mean": 33.4}, "mean_speed_1e5_m_s": 4.21, "ballistic_conductance_1e15_S_m2": {"(001)": 0.154, "(100)": 0.326, "(010)": 0.116, "(110)": 0.297, "(101)": 0.258, "(011)": 0.154, "(111)": 0.248}}, "PBEsol": {"rho_lambda_1e-16_ohm_m2": {"along a": 16.9, "along b": 66.3, "along c": 53.3, "mean": 32.3}, "mean_speed_1e5_m_s": 3.97, "ballistic_conductance_1e15_S_m2": {"(001)": 0.157, "(100)": 0.337, "(010)": 0.125, "(110)": 0.308, "(101)": 0.266, "(011)": 0.158, "(111)": 0.256}}, "LAK": {"rho_lambda_1e-16_ohm_m2": {"along a": 18.2, "along b": 71.6, "along c": 54.1, "mean": 34.3}, "mean_speed_1e5_m_s": 4.22, "ballistic_conductance_1e15_S_m2": {"(001)": 0.152, "(100)": 0.316, "(010)": 0.113, "(110)": 0.288, "(101)": 0.25, "(011)": 0.152, "(111)": 0.241}}, "HSE06": {"rho_lambda_1e-16_ohm_m2": {"along a": 19.6, "along b": 73.9, "along c": 57.8, "mean": 36.6}, "mean_speed_1e5_m_s": 4.6, "ballistic_conductance_1e15_S_m2": {"(001)": 0.142, "(100)": 0.297, "(010)": 0.109, "(110)": 0.268, "(101)": 0.231, "(011)": 0.144, "(111)": 0.224}}, "r²SCAN with spin–orbit coupling": {"rho_lambda_1e-16_ohm_m2": {"along a": 17.5, "along b": 70.7, "along c": 58.9, "mean": 34.0}, "mean_speed_1e5_m_s": 3.86, "ballistic_conductance_1e15_S_m2": {"(001)": 0.145, "(100)": 0.325, "(010)": 0.12, "(110)": 0.294, "(101)": 0.253, "(011)": 0.146, "(111)": 0.243}}}, "at_0_K": {"Hall_coefficient_1e-10_m3_C": {"r²SCAN": {"equal_mean_free_paths": {"field along a": 13.0, "field along b": 7.9, "field along c": -3.42, "mean": 5.83}, "equal_relaxation_times": {"field along a": 5.42, "field along b": 7.69, "field along c": -1.46, "mean": 3.88}}}, "largest_change_of_a_component_with_finer_meshes_and_sheets_in_r²SCAN": {"equal_mean_free_paths": {"1e-10_m3_C": 0.008, "percent_of_the_largest_component": 0.1}, "equal_relaxation_times": {"1e-10_m3_C": 0.018, "percent_of_the_largest_component": 0.2}}}, "copper_calculated_likewise": {"Hall_coefficient_at_295_K_1e-10_m3_C": {"with_the_phonons'_scattering": {"r²SCAN": -0.399, "PBEsol": -0.389, "RPBE": -0.477}, "equal_mean_free_paths": {"r²SCAN": -0.357, "PBEsol": -0.358, "LAK": -0.35, "HSE06": -0.375}, "equal_relaxation_times": {"r²SCAN": -0.452, "PBEsol": -0.453, "LAK": -0.444, "HSE06": -0.472}}, "transverse_magnetoresistance_at_100_T_nm_percent": {"r²SCAN": 0.027, "PBEsol": 0.027, "LAK": 0.027, "HSE06": 0.028}}, "structure_in_r²SCAN": {"conventional_cell": {"lengths_A": [7.3817, 11.4292, 6.6347], "angles_deg": [90.0, 90.0, 90.0]}, "primitive_vectors_A": [[-3.6909, 5.7146, 3.3173], [3.6909, -5.7146, 3.3173], [3.6909, 5.7146, -3.3173]], "fractional_sites": [["Hf", 0.0031, 0.25, 0.2531], ["Hf", 0.9969, 0.75, 0.7469], ["Hf", 0.5757, 0.6056, 0.4702], ["Hf", 0.1354, 0.1056, 0.5298], ["Hf", 0.5759, 0.128, 0.9478], ["Hf", 0.1802, 0.628, 0.0522], ["Os", 0.3338, 0.3338, 0.0], ["Os", 0.3338, 0.8338, 0.5], ["Os", 0.8291, 0.2318, 0.6512], ["Os", 0.5805, 0.1778, 0.3488], ["Os", 0.5805, 0.7318, 0.9027], ["Os", 0.8291, 0.6778, 0.0973], ["Si", 0.6143, 0.839, 0.2753], ["Si", 0.5637, 0.339, 0.7247], ["Si", 0.2463, 0.5852, 0.6737], ["Si", 0.9116, 0.5726, 0.3263], ["Si", 0.9116, 0.0852, 0.839], ["Si", 0.2463, 0.0726, 0.161]]}, "notes_on_the_results": {"doubts": ["In HSE06 the program warned of a possible lower state, with a gap or unpaired spins, though true metals can get that warning too. None was searched for.", "In r²SCAN its ρλ differs 4-fold between directions, so a polycrystal's Hall coefficient can lie far from this mean."]}, "run_times": ["relaxation of the crystal in our DFT code, with no result as it ran out of memory: 76 s on 32 vCPUs (AMD EPYC).", "relaxation of the crystal in our DFT code, with no result as it ran out of memory: 270 s on one H100.", "relaxation of the crystal in our DFT code, with no result as it ran out of memory: 168 s on 60 vCPUs (Intel Xeon).", "r²SCAN relaxation of the crystal, with a search for lower electronic states, in our DFT code (18 atoms): 407 s on 32 vCPUs (Intel Xeon).", "r²SCAN Fermi sheets at 295 K, with their orbits in a magnetic field, in our DFT code (18 atoms): 741 s on 16 vCPUs (Intel Xeon).", "r²SCAN Fermi sheets at 0 K, with their orbits in a magnetic field, in our DFT code (18 atoms): 203 s on 16 vCPUs (Intel Xeon).", "PBEsol Fermi sheets at 295 K, with their orbits in a magnetic field, in our DFT code (18 atoms): 347 s on 16 vCPUs (AMD EPYC).", "LAK Fermi sheets at 295 K, with their orbits in a magnetic field, in our DFT code (18 atoms): 434 s on 16 vCPUs (Intel Xeon).", "HSE06 Fermi sheets at 295 K, with their orbits in a magnetic field, in our DFT code (18 atoms): 561 s on 16 vCPUs (AMD EPYC).", "r²SCAN with spin–orbit coupling Fermi sheets at 295 K, with their orbits in a magnetic field, in our DFT code, in which at least one calculation stopped for want of memory, 2 runs: 797 to 839 s each on 16 vCPUs (Intel Xeon).", "r²SCAN with spin–orbit coupling Fermi sheets at 295 K, with their orbits in a magnetic field, in our DFT code (18 atoms): 696 s on 32 vCPUs (Intel Xeon).", "r²SCAN Fermi sheets at 0 K, with their orbits in a magnetic field, in our DFT code, in which at least one calculation stopped for want of memory: 687 s on 16 vCPUs (AMD EPYC 9755).", "r²SCAN Fermi sheets at 0 K, with their orbits in a magnetic field, in our DFT code (18 atoms): 542 s on 32 vCPUs (Intel Xeon).", "r²SCAN with spin–orbit coupling Fermi sheets at 295 K, for the sum over their triangles, in our DFT code, in which at least one calculation stopped for want of memory: 669 s on 16 vCPUs (Intel Xeon).", "r²SCAN with spin–orbit coupling Fermi sheets at 295 K, for the sum over their triangles, in our DFT code (18 atoms): 780 s on 32 vCPUs (Intel Xeon)."]}